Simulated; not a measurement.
{"formula": "Ba2ZnZrSe5", "space_group": "Cmc2_1", "property": "effective masses", "method": {"name": "r²SCAN+rVV10 without spin–orbit coupling or phonons, as the bare bands' conductivity masses, averaged over each edge's carriers at 300 K", "program": "The DFT code and BoltzTraP2 26.3.1", "known_error": "In our tests against HSE06 with spin–orbit coupling, r²SCAN's mean masses were 8% off for the electrons of 12 semiconductors and 13% off for the holes of nine, which were mostly too light."}, "notes": ["A carrier's mass is the harmonic mean over directions.", "The distance to the next band is the least at one k-point, among the states within 0.1 eV of the edge.", "Coordinates of k are in the reciprocal axes of the conventional cell."], "caution": "The crystal's structure or ground state is in some doubt; see the notes after the results.", "values": {"electron_mass_mₑ": 0.56, "electron_masses_by_direction_mₑ": {"along a": 0.23, "along c": 1.1, "along b": 7.0}, "electron_density_of_states_mass_mₑ": 0.97, "effective_density_of_conduction_states_at_300_K_per_cm3": 2.4e+19, "conduction_bottom_at": "zone-boundary point k = (0, 1, 0)", "distance_to_the_next_conduction_band_eV": 0.18, "hole_mass_mₑ": 1.3, "hole_masses_by_direction_mₑ": {"along a": 1.2, "along c": 1.2, "along b": 1.4}, "hole_density_of_states_mass_mₑ": 1.5, "effective_density_of_valence_states_at_300_K_per_cm3": 4.4e+19, "valence_top_at": "Γ", "distance_to_the_next_valence_band_eV": 0.0}, "structure": {"cell": {"a": 4.127, "b": 18.56, "c": 13.041}, "sites": [["Ba", "4a", 0, 0.1136, 0], ["Ba", "4a", 0, 0.1264, 0.3765], ["Zn", "4a", 0, 0.4417, 0.2457], ["Zr", "4a", 0, 0.2073, 0.6737], ["Se", "4a", 0, 0.0594, 0.6427], ["Se", "4a", 0, 0.2891, 0.0371], ["Se", "4a", 0, 0.3056, 0.3153], ["Se", "4a", 0, 0.3476, 0.6851], ["Se", "4a", 0, 0.4995, 0.408]], "relaxed_in": "r²SCAN+rVV10", "starting_structure": "a calculated one from the Alexandria database"}, "ground_state": {"method": "r²SCAN+rVV10", "program": "dft", "energy_above_hull_meV_per_atom": 24, "magnetic_order": "none"}, "notes_on_the_results": {"notes": ["The remaining notes are on the crystal's structure and ground state.", "At its size, the gap in r²SCAN+rVV10 is typically 20 to 40% too narrow, by our tests, and can be under half the real one."]}, "run_times": {"this_property": ["r²SCAN+rVV10 single point with band energies, 6 runs (18 atoms, 80 k-points): from 23 s (bands at 28 k-points) to 82 s (bands at 320 k-points) on 16 vCPUs (AMD EPYC), summing to 6.0 min.", "BoltzTraP2, band interpolation and Boltzmann transport (18 atoms, 7 bands, 530 irreducible k-points): 11 s on 4 vCPUs (AMD EPYC).", "Together these used 98 vCPU-minutes."]}}